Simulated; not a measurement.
{"formula": "Ba3TlBr", "space_group": "P2_1/m", "property": "orbital make-up of the electronic states", "method": {"name": "r²SCAN+rVV10, with Löwdin's projections of the states", "program": "our DFT code", "known_error": "In our tests on 61 crystals, our DFT code and VASP agreed within 0.05 eV on a centre and 1 point on a share nine times in ten, but another choice of orbitals often changes a share by 10 to 60% of itself, and typically moves a centre by 0.1 eV, or by 0.3 for an early metal's d and 0.7 for a metal's p."}, "notes": ["Our DFT code projects the states on free atoms' orbitals, made orthogonal by Löwdin's method, and our own script averages over energy, so counts and shares are approximate.", "A shell's centre is the mean energy of the middle 80% of its filled states, over all its element's atoms, and its marks are the means around their 10% and 90% points. Its count includes its share of the bonds, so a formally empty shell has one too.", "Energies are from the Fermi level, and states are counted down to −17 eV. A shell may have gaps between its marks, so its centre is a mean and needn't be a level. Weight in a distant band can pull a mark far out, and the centre too.", "Densities of states are of both spins, and are converged to about 5%, except beside narrow peaks and in dips. Those at the Fermi level are averaged over about 0.1 eV, so beside a steep edge they take in its tail.", "The rest of the states lies in shells that aren't named, such as most elements' outer s, or in no orbital, as between the atoms. Most metals' empty p shells aren't projected on, so their neighbours' counts and shares take in part of that weight.", "The empty d shell of Ba is projected on for the shares, and not for the counts.", "The d shell of Ba is wide enough to take in part of the neighbours' states, so its weight at the Fermi level can be too high.", "These states are calculated without spin–orbit coupling, which would split Ba 5p, Br 4p and Tl 6p.", "The remaining notes are on the crystal's structure and ground state.", "r²SCAN+rVV10 can give a metal moments that are too large, or that the real one lacks, and can choose the wrong order."], "values": {"filled_shells": {"Ba 5p": {"electrons_per_atom": 5.9, "centre_eV": -14.59, "lower_mark_eV": -14.9, "upper_mark_eV": -14.3}, "Tl 6s": {"electrons_per_atom": 1.8, "centre_eV": -6.26, "lower_mark_eV": -6.6, "upper_mark_eV": -5.5}, "Tl 6p": {"electrons_per_atom": 3.4, "centre_eV": -0.79, "lower_mark_eV": -3.1, "upper_mark_eV": -0.2}, "Br 4p": {"electrons_per_atom": 5.8, "centre_eV": -5.68, "lower_mark_eV": -6.1, "upper_mark_eV": -5.2}}, "states_at_the_fermi_level_per_eV_per_atom": 0.5, "mean_states_per_eV_per_atom_in_ranges_from_the_fermi_level": {"−1.5 to 0 eV": 0.77, "−0.3 to 0 eV": 0.61, "0 to 0.3 eV": 0.4, "0 to 1.5 eV": 0.94}, "shares_at_the_fermi_level_percent": {"Ba 5d": 62, "Tl 6p": 25, "Tl 6s": 1, "Br 4p": 1, "the rest": 11}, "states_at_the_fermi_level_per_eV_per_atom_of_its_element": {"Ba 5d": 0.52, "Tl 6s": 0.021, "Tl 6p": 0.63, "Br 4p": 0.017}}, "structure": {"cell": {"a": 9.679, "b": 4.781, "c": 9.733, "beta": 105.17}, "sites": [["Ba", "2e", 0.0633, 0.25, 0.2608], ["Ba", "2e", 0.3189, 0.25, 0.9771], ["Ba", "2e", 0.6129, 0.25, 0.3821], ["Tl", "2e", 0.6689, 0.25, 0.7596], ["Br", "2e", 0.1364, 0.25, 0.6255]], "relaxed_in": "r²SCAN+rVV10", "starting_structure": "a calculated one from the Alexandria database"}, "ground_state": {"method": "r²SCAN+rVV10", "program": "our DFT code", "energy_above_hull_meV_per_atom": 12, "magnetic_order": "ferrimagnetic", "kind_of_order_is_decided_in_this_method": false}, "notes_on_the_results": {"notes": ["Within 1.5 eV of the Fermi level the density of states, per eV and atom and averaged over about 0.1 eV, is highest (1.30) at −0.65 eV. It stays above half of that from −0.93 to −0.23 eV. Within 1.5 eV of the Fermi level it is lowest (0.26) at the lower end of that range."]}, "run_times": {"this_property": ["Our DFT code, r²SCAN+rVV10 single point with density of states, 2 runs (10 atoms, 128 k-points, 686-point k-mesh for the density of states, spin-polarised): 2.4 to 2.9 min each on 16 vCPUs.", "Of these, the runs added for the analysis of the shells (methods run: r²SCAN+rVV10) used 46 vCPU-minutes.", "Of these, the runs added for the analysis of the Fermi level (methods run: r²SCAN+rVV10) used 38 vCPU-minutes.", "A calculation may also rest on runs that weren't added for it."]}}